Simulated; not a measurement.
{"formula": "Sr2Ca6La", "space_group": "P-6m2", "property": "a calculation that gave no result", "of": {"calculation": "the analysis of the shells"}, "method": {"name": "the analysis of the shells, for the crystal as relaxed in r²SCAN", "program": "dft"}, "notes": ["The remaining notes are on the crystal's structure and ground state.", "r²SCAN can give a metal moments that are too large, or that the real one lacks, and can choose the wrong order."], "caution": "The crystal's structure or ground state is in some doubt; see the notes after the results.", "structure": {"cell": {"a": 3.981, "c": 30.014}, "sites": [["Sr", "2g", 0, 0, 0.326], ["Ca", "2g", 0, 0, 0.1049], ["Ca", "2h", "1/3", "2/3", 0.2123], ["Ca", "2h", "1/3", "2/3", 0.4381], ["La", "1c", "1/3", "2/3", 0]], "relaxed_in": "r²SCAN", "starting_structure": "a calculated one from the Alexandria database"}, "ground_state": {"method": "r²SCAN", "program": "dft", "energy_above_hull_meV_per_atom": 54, "magnetic_order": "antiferromagnetic"}, "notes_on_the_results": {"notes": ["The DFT code has no result, since this run didn't finish.", "The remaining notes are on the crystal's structure and ground state.", "In its magnetic order, a distortion shifts atoms by up to 0.08 Å, which is averaged out in the structure that is given."]}, "run_times": {"this_calculation": ["r²SCAN single point with density of states, with its SCF unconverged, 2 runs (36 atoms, 300 k-points, 1,083-point k-mesh for the density of states, spin-polarised): 51 to 93 min each on 16 vCPUs (AMD EPYC).", "r²SCAN single point with density of states, out of memory (36 atoms, 300 k-points, 1,083-point k-mesh for the density of states, spin-polarised): 4 s on 32 vCPUs (Intel Xeon).", "Together these used 39 vCPU-hours."]}}